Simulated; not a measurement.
{"formula": "BiMnRuO6", "space_group": "P4_2nm", "property": "magnetic moments under pressure", "method": {"name": "r²SCAN+U (U = 1.7 eV on Mn), from cells of slightly less and more volume with the shape and atoms relaxed, at 0 K", "program": "dft", "known_error": "In our tests of r²SCAN on three strongly magnetic metals, the net moment's fall with pressure was within 12% of the measured one in two of them, but three times too small in YFe₂, and in 29 crystals whose d ln m/d ln V was 1 or more, another meta-GGA found no magnetic order in half, and typically differed by a factor of two in the rest."}, "notes": ["The values leave out spin–orbit coupling.", "The remaining notes are on the crystal's structure and ground state.", "The magnetic orders were compared without spin–orbit coupling, which is strong on Ru, and can change which is lowest.", "r²SCAN+U can choose the wrong magnetic order, or give one to a crystal that really has none."], "caution": "Some of these results are doubtful; see the notes after them.", "structure": {"cell": {"a": 4.768, "c": 9.416}, "sites": [["Bi", "2a", 0, 0, 0], ["Mn", "2a", 0, 0, 0.3329], ["Ru", "2a", 0, 0, 0.6665], ["O", "4c", 0.1761, 0.1761, 0.4946], ["O", "4c", 0.1911, 0.1911, 0.813], ["O", "4c", 0.2041, 0.2041, 0.1764]], "relaxed_in": "r²SCAN+U (U = 1.7 eV on Mn)", "starting_structure": "a calculated one from the Alexandria database"}, "values": {"log_moment_slope_with_log_volume": 0.62, "hydrostatic_bulk_modulus_GPa": 144}, "ground_state": {"method": "r²SCAN+U", "program": "dft", "energy_above_hull_meV_per_atom": 116, "magnetic_order": "ferrimagnetic", "kind_of_order_is_decided_in_this_method": false}, "notes_on_the_results": {"notes": ["With 2% less and more volume (steps of 0.02 in ln V), and the shape and atoms relaxed, in the same magnetic order, the pressure changes by +3.02 and −2.74 GPa, which is a bulk modulus of 144 GPa. Each 1% of volume changes a by 0.43% and c by 0.14%.", "The integral of the spin density's size, which is 0.68 μB per atom, changes by −1.32% when squeezed and by +1.17% when stretched, so d ln m/d ln V is 0.62. The net moment changes by −0.009 and +0.008 μB per formula unit.", "Its elastic constants give a hydrostatic bulk modulus of 119 GPa instead, so the modulus and any slopes are rough.", "The remaining notes are on the crystal's structure and ground state.", "The crystal lies 116 meV per atom above another structure of this formula, one from our own calculations in space group P312.", "The magnetic order is undecided, since the lowest states are too close to rank with confidence.", "The gap depends on the order: in r²SCAN+U and on the same k-points, another state, with opposed spins and no net moment, has a gap of 0.22 eV.", "The crystal comes out as a metal with its U, which suits insulators: a U favours moments, and an order of charges or orbitals that would open a gap can be missed."]}, "run_times": {"this_property": ["r²SCAN+U relaxation in a fixed cell, 5 runs (18 atoms, 432 k-points, spin-polarised): from 37 s (2 steps) to 3.2 min (6 steps) on 16 vCPUs, summing to 8.0 min."]}}